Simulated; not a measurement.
{"formula": "Ba4O3F2", "space_group": "C2/m", "property": "Bader charges", "method": {"name": "r²SCAN, with Bader's analysis of the density", "program": "our DFT code", "known_error": "In our tests on over 100 crystals, our DFT code's and VASP's mean charges of an element differed by 0.01 e in the median, and by about 0.3 e at most, in perchlorates, where our DFT code's match a calculation with all the electrons."}, "notes": ["A Bader charge is not an oxidation state: in a salt it's usually smaller, and in an alloy it also counts how the atoms share the space.", "Our own script averages the atoms' charges, and gives any maximum of the density on a bond between two like atoms of a non-metal or metalloid to those atoms.", "The remaining notes are on the crystal's structure and ground state.", "The gap in r²SCAN is typically 20 to 30% too narrow, by our tests."], "structure": {"cell": {"a": 13.149, "b": 3.882, "c": 9.948, "beta": 123.81}, "sites": [["Ba", "4i", 0.2326, 0, 0.2945], ["Ba", "4i", 0.4108, 0, 0.1117], ["O", "2a", 0, 0, 0], ["O", "4i", 0.2096, 0, 0.8254], ["F", "4i", 0.3627, 0, 0.6178]], "relaxed_in": "r²SCAN", "starting_structure": "a calculated one from the Alexandria database"}, "values": {"mean_charges_e": {"Ba": 1.54, "O": -1.47, "F": -0.87}, "mean_basin_volumes_Å3": {"Ba": 26.0, "O": 19.1, "F": 17.8}}, "ground_state": {"method": "r²SCAN", "program": "our DFT code", "energy_above_hull_meV_per_atom": 60, "magnetic_order": "none"}, "notes_on_the_results": {"notes": ["The basins leave out 7% of the cell, where the density is under 0.001 electrons per bohr³."]}, "run_times": {"this_property": ["Our DFT code, r²SCAN single point with Bader charges (9 atoms, 200 k-points): 18 s on 4 vCPUs (AMD EPYC)."]}}